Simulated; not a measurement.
{"formula": "ZrSe2", "space_group": "I4/m", "property": "Bader charges", "method": {"name": "r²SCAN+rVV10, with Bader's analysis of the density", "program": "our DFT code", "known_error": "In our tests on over 100 crystals, our DFT code's and VASP's mean charges of an element differed by 0.01 e in the median, and by about 0.3 e at most, in perchlorates, where our DFT code's match a calculation with all the electrons."}, "notes": ["A Bader charge is not an oxidation state: in a salt it's usually smaller, and in an alloy it also counts how the atoms share the space.", "Our own script averages the atoms' charges, and gives any maximum of the density on a bond between two like atoms of a non-metal or metalloid to those atoms."], "caution": "The crystal's structure or ground state is in some doubt; see the notes after the results.", "values": {"mean_charges_e": {"Zr": 2.04, "Se": -1.02}, "mean_basin_volumes_Å3": {"Zr": 13.4, "Se": 34.3}}, "structure": {"cell": {"a": 13.777, "c": 3.814}, "sites": [["Zr", "8h", 0.1627, 0.3302, 0], ["Se", "8h", 0.0374, 0.6661, 0], ["Se", "8h", 0.3067, 0.6456, 0]], "relaxed_in": "r²SCAN+rVV10", "starting_structure": "a calculated one from the Open Quantum Materials Database"}, "ground_state": {"method": "r²SCAN+rVV10", "program": "our DFT code", "energy_above_hull_meV_per_atom": 92, "magnetic_order": "none"}, "notes_on_the_results": {"notes": ["The basins leave out 9% of the cell, where the density is under 0.001 electrons per bohr³.", "The remaining notes are on the crystal's structure and ground state.", "The crystal lies 92 meV per atom above another structure of this formula, one from the Materials Project in space group P-3m1.", "At its size, the gap in r²SCAN+rVV10 is typically 20 to 40% too narrow, by our tests, and can be under half the real one."]}, "run_times": {"this_property": ["Our DFT code, r²SCAN+rVV10 single point with Bader charges (12 atoms, 135 k-points): 35 s on 4 vCPUs (AMD EPYC)."]}}